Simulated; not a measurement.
{"fragment": "cyclo[C(C(C)(CH3))CHCHC(CO)CHCH]", "formula": "C10H7O", "face": "Ru(10-11)", "about": "Part of a network of reactions for the thermal atomic layer deposition of Ru on itself. The slab was cut from the crystal at rev-vdW-DF2's lattice (a = 2.711, c = 4.276 Å), and is 6.5 Å thick, with its lowest 50% of atoms held. In rev-vdW-DF2 its surface energy is 10% above that of the lowest face that was tried, (0001). In rev-vdW-DF2's tests of this slab with Cl, CO and an adatom, a finer k-mesh than the energies' moved an energy of adsorption by up to 0.02 eV (1.0%), a wider cell (where the site was the same) by 0.008 eV (0.4%), and more held layers by 0.09 eV (4.8%), where the percentages are of those energies' mean size.", "method": "Plane-wave PAW DFT. rev-vdW-DF2 made the structures and vibrations, from starts that learned potentials proposed, and r²SCAN+rVV10, optB88-vdW and RPBE are single points on those structures. optB88-vdW is close kin to rev-vdW-DF2, so their agreement shows little, and RPBE has no dispersion, so it binds large fragments too weakly. A star marks what is adsorbed. Each fragment is alone in its cell on a clean face, where a film that grows is crowded and rough. Energies are electronic, with no zero-point energy unless they say so. The slab is Ru96, with its lowest 48 atoms held, in a cell of 1.59 nm² by 22.5 Å, with a dipole correction. Its k-mesh is 2×2 shifted for structures and 2×2 shifted for energies, which are extrapolated from a Gaussian smearing of 0.2 eV. Each energy had a search for lower electronic states. rev-vdW-DF2's also tested for a magnet, and the other methods have spin only where it found one. Free molecules and solids were relaxed in rev-vdW-DF2 too, in cells and meshes of their own, and each method has one cutoff for them and the slab. Atoms count as bonded within 1.22 times the sum of their covalent radii plus 0.1 Å, and hollows of different stacking aren't told apart. Wavenumbers are with the slab held still, so by the reduced mass the stretch of a bond to one of its atoms is too low, by up to about half where that atom is much the lighter.", "search": "The learned potential PET-MAD relaxed 112 starts, which were made by docking it at random sites. It then tried 96 changes to the lowest. Another learned potential relaxed 144 more starts. DFT relaxed 4 of the proposed structures.", "known_errors": ["Against 9 binding energies of H, O and small molecules on Ru, Rh and Ir, derived from measurements, the mean absolute error was 0.33 eV (29% of the mean size) in rev-vdW-DF2, 0.49 (43%) in r²SCAN+rVV10, 0.33 (29%) in optB88-vdW and 0.29 (25%) in RPBE. In rev-vdW-DF2, all of them were too strong. RPBE's error is mostly that of NH₃ and two alkanes, which it binds too weakly or not at all. In rev-vdW-DF2, 7 differences between them of over 0.2 eV (0.61 on average) were 25% off, and 100% had the right sign. So rev-vdW-DF2 missed our pass mark (0.2 eV and 25%, with differences under 50% off and 85% right in sign). Trends between faces are barely tested. No measured case had a halogen, a precursor or a large ligand, or was on Mo or a compound.", "A random 75 early fragments were searched again, about three times as hard and from another seed. In rev-vdW-DF2 that found a state over 0.1 eV lower (3% of a mean formation energy) in 6 of them, by at most 0.8 eV. The larger ones among them had had about 50 to 65 starts on PET-MAD, where later ones have 112."], "first_starts_that_became_something_else_on_PET-MAD": {"cyclo[C(C(C)(CH3))CHCC(CO)CHCH]* + H*": 7, "cyclo[C(CCCH3)CHCHC(CO)CHCH]*": 3, "cyclo[C(C(C)(CH3))CCHC(CO)CHCH]* + H*": 3, "[CH3][C]1[C][C]12[CH][CH][C]([C][O])[CH][CH]2*": 2, "others": 7}, "formation_energy_eV": {"reaction": "10 CH4(g) + H2O(g) → cyclo[C(C(C)(CH3))CHCHC(CO)CHCH]* + 17.5 H2(g)", "rev-vdW-DF2": 7.5, "r²SCAN+rVV10": 8.56, "optB88-vdW": 7.72, "RPBE": 11.64, "range": "4.14 eV, 47% of their mean size (1.06 eV without RPBE)", "signs": "agree"}, "in_rev-vdW-DF2": {"bonded": "C to 3 Ru; C to 1 Ru (×6); C to 2 Ru; O to 2 Ru", "bonds_to_the_slab_Å": {"C1–Ru(s)": [2.02, 2.07, 2.07], "C2–Ru(s)": [2.31], "C7–Ru(s)": [2.29], "C8–Ru(s)": [2.17], "C10–Ru(s)": [2.22], "C12–Ru(s)": [2.18], "C13–Ru(s)": [2.11, 2.15], "O14–Ru(s)": [2.1, 2.2], "C17–Ru(s)": [2.15]}, "own_bonds_Å": {"C1–C2": 1.43, "C2–C3": 1.51, "C2–C7": 1.5, "C7–C8": 1.46, "C8–C10": 1.42, "C10–C12": 1.48, "C12–C13": 1.48, "C13–O14": 1.37, "C12–C15": 1.45, "C7–C17": 1.45, "C15–C17": 1.45}, "bader_charge_e": -1.51, "bader_charges_e": {"C1": -0.5, "C2": -0.06, "C3": 0.04, "C7": -0.07, "C8": -0.1, "C10": -0.11, "C12": -0.08, "C13": 0.28, "O14": -1.01, "C15": -0.09, "C17": -0.11}, "work_function_eV": {"clean": 5.2, "with_it": 4.62}, "d_band_centre_of_the_bonded_atoms_when_clean_eV": -1.37, "largest_move_of_a_slab_atom_Å": 0.19, "wavenumbers_cm-1": "130 135 169 215 227 238 279 290 311 348 384 411 439 461 489 507 533 556 560 582 607 636 697 757 772 786 827 845 932 940 991 997 1016 1026 1098 1140 1191 1212 1248 1287 1323 1348 1349 1373 1414 1420 1423 2913 2977 3000 3015 3064 3065 3090", "poses_and_their_eV_above_it_on_the_structures_mesh": [["C to 3 Ru; C to 1 Ru (×6); C to 2 Ru; O to 2 Ru", 0.0], ["C to 4 Ru; C to 1 Ru (×7); C to 2 Ru; O to 2 Ru", 0.08], ["C to 4 Ru; C to 1 Ru (×7); C to 2 Ru; O to 2 Ru", 0.14], ["C to 4 Ru; C to 1 Ru (×6); C to 2 Ru; O to 2 Ru", 0.28]], "structure_Å": "C1 0.00 0.00 1.17; C2 -0.10 1.20 1.93; C3 0.94 1.61 2.94; H4 1.91 1.13 2.73; H5 1.11 2.70 2.94; H6 0.62 1.32 3.96; C7 -1.45 1.86 2.01; C8 -2.62 1.01 2.16; H9 -2.48 0.02 2.60; C10 -3.93 1.57 2.11; H11 -4.78 1.01 2.51; C12 -4.13 3.02 1.87; C13 -5.44 3.48 1.38; O14 -6.41 2.53 1.47; C15 -2.95 3.85 1.99; H16 -3.09 4.93 2.17; C17 -1.64 3.29 2.20; H18 -0.85 3.93 2.61; Ru(s) 0.55 1.39 -0.27; Ru(s) -1.22 -0.78 -0.24; Ru(s) 1.38 -1.12 0.11; Ru(s) -1.42 3.07 0.07; Ru(s) -3.29 0.84 0.10; Ru(s) -4.06 3.39 -0.27; Ru(s) -6.03 5.11 0.16; Ru(s) -5.89 1.33 -0.29; Ru(s) -7.90 3.05 0.09"}, "run_times": ["a search for a fragment's poses with the learned potential PET-MAD (114 atoms): 1,123 s on 16 vCPUs (AMD EPYC).", "relaxations with a learned potential, and not DFT (114 atoms): 38 s on one shared H100.", "rev-vdW-DF2 relaxation of a slab, 5 runs (96 to 114 atoms): 107 to 289 s each on 16 vCPUs (AMD EPYC, Intel Xeon).", "rev-vdW-DF2 single point on a slab, with a search for lower electronic states, 4 runs (96 to 114 atoms): 80 to 1,036 s each on 16 vCPUs (AMD EPYC, Intel Xeon).", "r²SCAN+rVV10 single point on a slab, with a search for lower electronic states, 2 runs (96 to 114 atoms): 357 to 480 s each on 16 vCPUs (Intel Xeon).", "optB88-vdW single point on a slab, with a search for lower electronic states, 2 runs (96 to 114 atoms): 49 to 140 s each on 16 vCPUs (AMD EPYC, Intel Xeon).", "RPBE single point on a slab, with a search for lower electronic states, 2 runs (96 to 114 atoms): 49 to 91 s each on 16 vCPUs (AMD EPYC, Intel Xeon).", "rev-vdW-DF2 force constants of an adsorbate by finite differences in the DFT code, 3 runs (114 atoms): 1,022 to 1,941 s each on 16 vCPUs (AMD EPYC)."]}